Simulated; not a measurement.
{"series": "Scattering at the faces of NbSi2 (C40), flat and bare", "what_changes": "the face", "about": "These values are gathered from the members' own records, and the series may have further members that aren't given here. A pair of members is compared in the methods that have both. The methods disagree on it if two put it in opposite orders, each by more than any stated margin, and it's otherwise too close to tell if one is within that margin. Signs are counted likewise. A percentage is null where the mean size is within the margin. Agreement between methods doesn't show that they're right.", "quantities": [{"quantity": "drift_lost", "methods_and_checks": ["Plane-wave PAW DFT in the DFT code gave the probabilities with which the face reflects each Bloch state at the Fermi level of a half-infinite crystal into each other one. Boltzmann's equation then gave what that costs a current along the face, with the crystal's own band velocities and one mean free path for all states. Nothing is fitted. Each face is flat, and was relaxed in r²SCAN in its smallest repeat. All methods share those structures. Faces and their endings were chosen by their geometry, and not by their energies. drift_lost is 0 for a face that keeps every electron's velocity along it, and 1 for a diffuse one, and it passes 1 where electrons are turned back. One minus it is the specularity that gives a thick film the same resistivity under Fuchs' boundary condition on this crystal's own Fermi surface. That isn't the one that the free-electron formula would fit, nor the share that keeps its wavevector. The added resistivity times the thickness is for one such face on a film that is much thicker than the mean free path, and doesn't depend on that path. Both are means over the current's directions in the face, unless one is named. A point defect's cross-section is the rise in drift_lost over the flat bare face's, times the area for each defect. The atoms are frozen. Left out are roughness on scales beyond the cell, any conduction by surface states or by a covering layer itself, collisions while an electron lingers at the face, and a thin film's own quantised bands. This method missed its lab check. The main method differed from 14 measured rises in resistivity of thin single-crystal films, of 6 elemental metals, by a factor of 1.8 on average (all too low), with a guessed roughness or cover and the other face diffuse. In the one magnet it was over fourfold too low. It differed from 12 measured effects of covering or roughening a face by a factor of 2.0 on average, and on differences between one metal's covers did hardly better than predicting none. Nearly all of those measurements are from one laboratory. No compound has a firm check. Earlier calculations of scattering at faces missed too. For adsorbates in eight small cells, a cutoff of 570 eV, a thicker slab and a denser self-consistent mesh each moved drift_lost by at most 1.5%, four times the summed k-points by at most 3% (but one bare face's by 7%), and a deeper and finer relaxation by at most 6%. Cells 1.5 times as wide moved it by at most 3% for four rough faces and by +13% for an oxidised one, and raised four lone adsorbates' cross-sections by 0 to 23%. A smearing of 0.2 eV can itself change a face's reflections. Quantum wave packets, in tight-binding models fitted to DFT, were run on wide unrelaxed films 4 to 10 nm thick, with a lifetime of 15 fs. Their rise over the bulk's resistivity was the following multiple of this model's for the same finite film: 1.07 to 1.4 for rough Cu(111) and Cu(100), 1.4 to 1.6 for rough Rh(111), 1.6 to 2.4 for rough Mo(100), 0.8 to 0.9 for flat Cu(111), 1.2 to 1.3 for flat Rh(111), and 1.6 to 1.9 for flat Mo(100). On flat Cu(100) they gave a rise of 2 to 4%, where this model gives under 0.5%."], "members": [{"member": "NbSi2(0001)", "note": "Its values are averaged over the thermal window at 300 K, and aren't the Fermi level's alone. With one lifetime in place of one path, its drift_lost in r²SCAN is 0.11.", "r²SCAN": 0.139, "PBEsol": 0.144, "LAK": 0.128}, {"member": "NbSi2(10-10), ending in Nb that lies 0.66 Å above the next layer, of Si", "note": "Its own record has a doubt.", "r²SCAN": 0.382, "PBEsol": 0.35, "LAK": 0.379}, {"member": "NbSi2(10-10), ending in Si that lies 0.66 Å above the next layer, of Si (cut 1)", "note": "Its own record has a doubt.", "r²SCAN": 0.316, "PBEsol": 0.279, "LAK": 0.323}, {"member": "NbSi2(10-11), ending in Si that lies 0.50 Å above the next layer, of Nb and Si", "note": "Its own record has a doubt.", "r²SCAN": 0.581, "PBEsol": 0.54, "LAK": 0.603}, {"member": "NbSi2(10-11), ending in Si that lies 0.67 Å above the next layer, of Si", "r²SCAN": 0.553, "PBEsol": 0.507, "LAK": 0.57}], "agreement": {"margin": 0.02, "all methods": {"on_each_member's_sign": {"agree": 5, "disagree": 0}, "on_each_pair's_order": {"agree": 10, "disagree": 0}}, "PBEsol against r²SCAN": {"on_each_member's_sign": {"agree": 5, "disagree": 0}, "on_each_pair's_order": {"agree": 10, "disagree": 0}, "mean_difference": -0.0302, "mean_absolute_difference_as_percent_of_the_mean_size": 8.2, "mean_absolute_difference_in_changes_between_members_as_percent_of_their_mean_size": 9.9}, "LAK against r²SCAN": {"on_each_member's_sign": {"agree": 5, "disagree": 0}, "on_each_pair's_order": {"agree": 10, "disagree": 0}, "mean_difference": 0.0064, "mean_absolute_difference_as_percent_of_the_mean_size": 3.0, "mean_absolute_difference_in_changes_between_members_as_percent_of_their_mean_size": 7.7}}}, {"quantity": "one face's added resistivity times the film's thickness, in µΩ cm nm", "methods_and_checks": ["Plane-wave PAW DFT in the DFT code gave the probabilities with which the face reflects each Bloch state at the Fermi level of a half-infinite crystal into each other one. Boltzmann's equation then gave what that costs a current along the face, with the crystal's own band velocities and one mean free path for all states. Nothing is fitted. Each face is flat, and was relaxed in r²SCAN in its smallest repeat. All methods share those structures. Faces and their endings were chosen by their geometry, and not by their energies. drift_lost is 0 for a face that keeps every electron's velocity along it, and 1 for a diffuse one, and it passes 1 where electrons are turned back. One minus it is the specularity that gives a thick film the same resistivity under Fuchs' boundary condition on this crystal's own Fermi surface. That isn't the one that the free-electron formula would fit, nor the share that keeps its wavevector. The added resistivity times the thickness is for one such face on a film that is much thicker than the mean free path, and doesn't depend on that path. Both are means over the current's directions in the face, unless one is named. A point defect's cross-section is the rise in drift_lost over the flat bare face's, times the area for each defect. The atoms are frozen. Left out are roughness on scales beyond the cell, any conduction by surface states or by a covering layer itself, collisions while an electron lingers at the face, and a thin film's own quantised bands. This method missed its lab check. The main method differed from 14 measured rises in resistivity of thin single-crystal films, of 6 elemental metals, by a factor of 1.8 on average (all too low), with a guessed roughness or cover and the other face diffuse. In the one magnet it was over fourfold too low. It differed from 12 measured effects of covering or roughening a face by a factor of 2.0 on average, and on differences between one metal's covers did hardly better than predicting none. Nearly all of those measurements are from one laboratory. No compound has a firm check. Earlier calculations of scattering at faces missed too. For adsorbates in eight small cells, a cutoff of 570 eV, a thicker slab and a denser self-consistent mesh each moved drift_lost by at most 1.5%, four times the summed k-points by at most 3% (but one bare face's by 7%), and a deeper and finer relaxation by at most 6%. Cells 1.5 times as wide moved it by at most 3% for four rough faces and by +13% for an oxidised one, and raised four lone adsorbates' cross-sections by 0 to 23%. A smearing of 0.2 eV can itself change a face's reflections. Quantum wave packets, in tight-binding models fitted to DFT, were run on wide unrelaxed films 4 to 10 nm thick, with a lifetime of 15 fs. Their rise over the bulk's resistivity was the following multiple of this model's for the same finite film: 1.07 to 1.4 for rough Cu(111) and Cu(100), 1.4 to 1.6 for rough Rh(111), 1.6 to 2.4 for rough Mo(100), 0.8 to 0.9 for flat Cu(111), 1.2 to 1.3 for flat Rh(111), and 1.6 to 1.9 for flat Mo(100). On flat Cu(100) they gave a rise of 2 to 4%, where this model gives under 0.5%."], "members": [{"member": "NbSi2(0001)", "note": "Its values are averaged over the thermal window at 300 K, and aren't the Fermi level's alone. With one lifetime in place of one path, its drift_lost in r²SCAN is 0.11.", "r²SCAN": 4.07, "PBEsol": 4.36, "LAK": 3.65}, {"member": "NbSi2(10-10), ending in Nb that lies 0.66 Å above the next layer, of Si", "note": "Its own record has a doubt.", "r²SCAN": 12.39, "PBEsol": 11.28, "LAK": 12.19}, {"member": "NbSi2(10-10), ending in Si that lies 0.66 Å above the next layer, of Si (cut 1)", "note": "Its own record has a doubt.", "r²SCAN": 10.24, "PBEsol": 9.01, "LAK": 10.37}, {"member": "NbSi2(10-11), ending in Si that lies 0.50 Å above the next layer, of Nb and Si", "note": "Its own record has a doubt.", "r²SCAN": 23.59, "PBEsol": 21.59, "LAK": 24.55}, {"member": "NbSi2(10-11), ending in Si that lies 0.67 Å above the next layer, of Si", "r²SCAN": 22.45, "PBEsol": 20.26, "LAK": 23.23}], "agreement": {"margin": 0.3, "all methods": {"on_each_member's_sign": {"agree": 5, "disagree": 0}, "on_each_pair's_order": {"agree": 10, "disagree": 0}}, "PBEsol against r²SCAN": {"on_each_member's_sign": {"agree": 5, "disagree": 0}, "on_each_pair's_order": {"agree": 10, "disagree": 0}, "mean_difference": -1.25, "mean_absolute_difference_as_percent_of_the_mean_size": 9.4, "mean_absolute_difference_in_changes_between_members_as_percent_of_their_mean_size": 11.4}, "LAK against r²SCAN": {"on_each_member's_sign": {"agree": 5, "disagree": 0}, "on_each_pair's_order": {"agree": 10, "disagree": 0}, "mean_difference": 0.25, "mean_absolute_difference_as_percent_of_the_mean_size": 3.4, "mean_absolute_difference_in_changes_between_members_as_percent_of_their_mean_size": 7.3}}}]}